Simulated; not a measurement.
{"material": "amorphous Fe₄₈Co₂₂Si₁₉P₁₁", "nominal_atomic_percent": {"Co": 22.0, "Fe": 48.0, "P": 11.0, "Si": 19.0}, "how_its_cells_were_made": "The learned potential PET-OMat-S 1.0 cooled 4 melts of about 100 atoms (starting temperature 1700 to 1800 K) at 19 to 55 K/ps, with its pressure corrected to DFT's, to 45% of their starting temperature, and then to 300 K in a few ps. VASP, in r²SCAN at one k-point, with collinear spin from a ferromagnetic start, then relaxed each glass's atoms and volume at 0 K. So fast a quench leaves more disorder than a real glass has, and the composition may really crystallise or unmix.", "cell": "Number 1 of 4. One cell's values scatter about the glass's.", "atoms_in_the_cell": {"Co": 21, "Fe": 47, "P": 11, "Si": 19}, "structure": {"method": "A learned potential's quench, relaxed in r²SCAN by VASP.", "cubic_cell_side_angstrom": 10.428, "positions_angstrom": {"Co": [[3.57, 8.53, 0.07], [3.36, 9.58, 6.62], [5.68, 9.96, 6.1], [5.45, 4.55, 1.38], [9.07, 2.02, 0.37], [1.2, 2.98, 7.55], [0.5, 0.29, 3.55], [0.79, 3.02, 10.18], [5.03, 1.83, 0.55], [8.54, 9.73, 3.49], [5.8, 4.23, 3.94], [8.75, 7.09, 1.01], [6.07, 5.37, 9.33], [0.41, 6.33, 2.33], [7.11, 0.88, 1.96], [7.44, 8.17, 6.82], [2.57, 4.58, 9.53], [4.46, 0.8, 2.76], [9.25, 9.53, 7.97], [7.5, 3.86, 7.59], [8.19, 1.46, 8.45]], "Fe": [[0.18, 1.0, 8.88], [9.43, 4.54, 1.12], [1.59, 4.97, 5.83], [7.98, 10.38, 5.92], [5.88, 7.2, 0.81], [7.5, 7.79, 9.32], [9.17, 2.34, 6.45], [2.7, 7.0, 3.67], [8.92, 5.49, 9.3], [1.03, 0.88, 0.95], [8.83, 1.83, 4.16], [9.81, 7.07, 7.5], [5.23, 6.71, 3.38], [6.75, 10.04, 8.34], [5.92, 9.63, 0.18], [1.96, 1.09, 5.61], [7.81, 3.37, 2.54], [9.71, 4.68, 6.7], [9.69, 8.55, 5.47], [1.69, 4.5, 3.47], [4.26, 1.63, 6.86], [3.54, 3.03, 4.74], [6.27, 5.9, 5.63], [6.2, 1.85, 4.51], [3.77, 6.13, 7.55], [8.78, 10.04, 10.36], [8.59, 6.34, 5.35], [2.1, 7.35, 6.2], [9.69, 4.5, 3.95], [2.98, 3.12, 1.43], [7.0, 8.04, 4.5], [7.43, 3.47, 10.06], [4.16, 8.96, 4.18], [3.01, 5.93, 1.36], [0.19, 2.78, 2.41], [7.52, 5.79, 3.09], [2.86, 2.01, 9.54], [5.65, 2.48, 8.62], [10.27, 9.04, 1.62], [5.29, 7.97, 8.36], [4.32, 10.4, 8.79], [5.45, 3.75, 6.35], [3.86, 5.44, 5.29], [2.45, 9.73, 2.35], [0.7, 6.31, 10.19], [1.2, 9.31, 9.97], [1.05, 9.38, 7.27]], "P": [[3.98, 0.62, 4.88], [6.92, 1.15, 10.18], [1.27, 4.59, 1.17], [7.36, 5.46, 0.75], [9.36, 0.82, 2.13], [9.76, 8.0, 9.65], [2.21, 0.88, 7.74], [2.89, 8.27, 8.36], [4.53, 3.78, 9.99], [5.65, 2.6, 2.46], [3.42, 0.33, 0.61]], "Si": [[7.46, 6.1, 7.61], [4.08, 6.35, 9.84], [6.69, 1.71, 6.74], [1.82, 7.81, 1.4], [10.23, 0.38, 5.71], [9.55, 3.28, 8.7], [7.4, 8.75, 1.77], [9.14, 7.55, 3.27], [1.79, 9.28, 4.74], [2.22, 1.67, 3.21], [4.82, 7.68, 5.91], [6.29, 10.12, 3.8], [3.9, 4.8, 3.04], [3.28, 3.83, 7.33], [1.18, 5.45, 8.03], [7.71, 3.9, 5.16], [4.65, 8.71, 2.05], [0.69, 2.87, 5.07], [0.46, 6.57, 4.62]]}}, "density": {"method": "The volume that VASP's r²SCAN gave after the learned potential's quench.", "known_error": "Against 31 measured amorphous metals it was 3% high on average, and its root-mean-square error in a change was 9%.", "g_per_cm3": 6.94}}